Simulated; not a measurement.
{"formula": "TlPdF6", "space_group": "P-1", "property": "electric field gradients and quadrupole couplings", "method": {"name": "r²SCAN", "program": "dft", "known_error": "In our tests on 74 crystals, none a known magnet or with a U, 83 quadrupole couplings lay typically 10% from the measured ones, but small ones can be far off, and in four salts with nearly degenerate d orbitals Fe's Mössbauer splittings were mostly 1.6 to 3 times too large."}, "notes": ["The gradients are for atoms at rest. Vzz is the tensor's principal value of largest size. A site's number counts its element's sites in the structure's order.", "Spin–orbit coupling is left out, which can move the gradients at and beside Tl. In our tests it moved some heavy elements' by next to nothing, and Bi's in Bi₂Se₃ by over half.", "We haven't compared a gradient at Tl with measurement, so the known error doesn't cover it.", "The gradients are those of the magnetic state, whose order, uneven filling of the orbitals or slight distortion can give a site a gradient or an asymmetry that the structure's symmetry forbids. Where it makes a site's atoms differ, the largest is given.", "The remaining notes are on the crystal's structure and ground state.", "r²SCAN can choose the wrong magnetic order, or give one to a crystal that really has none."], "caution": "The crystal's structure or ground state is in some doubt; see the notes after the results.", "structure": {"cell": {"a": 5.047, "b": 5.141, "c": 5.675, "alpha": 66, "beta": 63.91, "gamma": 62.34}, "sites": [["Tl", "1a", 0, 0, 0], ["Pd", "1h", 0.5, 0.5, 0.5], ["F", "2i", 0.1089, 0.4238, 0.7401], ["F", "2i", 0.2551, 0.9082, 0.2489], ["F", "2i", 0.4367, 0.731, 0.7336]], "relaxed_in": "r²SCAN", "starting_structure": "a calculated one from the Alexandria database"}, "values": {"sites": {"Tl": {"Vzz_1e21_V_per_m2": -21.6, "asymmetry": 0.12}, "Pd": {"Vzz_1e21_V_per_m2": null}, "F1": {"Vzz_1e21_V_per_m2": 18.7, "asymmetry": 0.37, "Vzz_axis": "towards a neighbouring Pd"}, "F2": {"Vzz_1e21_V_per_m2": 16.9, "asymmetry": 0.35, "Vzz_axis": "at 15° to its shortest bond (to Tl)"}, "F3": {"Vzz_1e21_V_per_m2": 18.5, "asymmetry": 0.37, "Vzz_axis": "towards a neighbouring Pd"}}}, "ground_state": {"method": "r²SCAN", "program": "dft", "energy_above_hull_meV_per_atom": 44, "magnetic_order": "antiferromagnetic"}, "notes_on_the_results": {"notes": ["In 10²¹ V/m², Vzz comes out as −13.6 (asymmetry 0.04) at Pd. That isn't given as a value, since it's what is left of large parts that cancel, on which our codes have disagreed.", "By Löwdin's projections, F1's p orbital along the axis of Vzz holds 1.68 electrons, and the two across it 1.94 each on average; F2's p orbital along the axis of Vzz holds 1.71 electrons, and the two across it 1.93 each on average; F3's p orbital along the axis of Vzz holds 1.68 electrons, and the two across it 1.94 each on average. These counts move charge from anions to cations, so they compare only between sites with like neighbours, and to about 0.03 electron. In our tests such counts followed large changes of a gradient, but not always those of about 10%.", "The remaining notes are on the crystal's structure and ground state.", "Without a U, the gap in r²SCAN of a compound with moments on an open d shell can be several times too narrow."]}, "run_times": {"this_property": ["r²SCAN single point with electric field gradients (16 atoms, 192 k-points, spin-polarised): 28 s on 16 vCPUs (AMD EPYC).", "r²SCAN single point (16 atoms, 192 k-points, spin-polarised): 88 s on 16 vCPUs (Intel Xeon).", "Together these used 31 vCPU-minutes."]}}